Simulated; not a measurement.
{"formula": "Cs2Mg2Po3", "space_group": "C2/m", "property": "orbital make-up of the electronic states", "method": {"name": "r²SCAN+rVV10, with Löwdin's projections of the states", "program": "our DFT code", "known_error": "In our tests on 61 crystals, our DFT code and VASP agreed within 0.05 eV on a centre and 1 point on a share nine times in ten, but another choice of orbitals often changes a share by 10 to 60% of itself, and typically moves a centre by 0.1 eV, or by 0.3 for an early metal's d and 0.7 for a metal's p."}, "notes": ["Our DFT code projects the states on free atoms' orbitals, made orthogonal by Löwdin's method, and our own script averages over energy, so counts and shares are approximate.", "A shell's centre is the mean energy of the middle 80% of its filled states, over all its element's atoms, and its marks are the means around their 10% and 90% points. Its count includes its share of the bonds, so a formally empty shell has one too.", "Energies are from the valence-band top, and states are counted down to −17 eV. A shell may have gaps between its marks, so its centre is a mean and needn't be a level. Weight in a distant band can pull a mark far out, and the centre too.", "The shares of the highest filled and the lowest empty state are means over any states that are degenerate with them. Those within 0.3 eV can differ, since a flatter band nearby can outweigh that state.", "The empty d shell of Cs isn't projected on, so the other atoms' shares take in part of that weight.", "These states are calculated without spin–orbit coupling, which would split Cs 5p and Po 6p.", "The remaining notes are on the crystal's structure and ground state.", "Nearly all the compounds of Po from which the hull is built are copies of like elements' compounds, so a missing competing phase is likelier than usual.", "Without spin–orbit coupling, the gap in r²SCAN+rVV10 of a compound of Pb, Bi or Po can be far wider than the real one, as it is in PbTe and Bi₂Te₃.", "With spin–orbit coupling a gap in r²SCAN+rVV10 is usually too narrow, so it needn't be nearer the real one than the gap without."], "caution": "Some of these results are doubtful; see the notes after them.", "structure": {"cell": {"a": 15.635, "b": 4.768, "c": 9.59, "beta": 123.39}, "sites": [["Cs", "4i", 0.4345, 0, 0.6515], ["Mg", "4i", 0.1965, 0, 0.0666], ["Po", "2a", 0, 0, 0], ["Po", "4i", 0.1851, 0, 0.7503]], "relaxed_in": "r²SCAN+rVV10", "starting_structure": "a guess, made by putting other elements into another crystal's structure, with its cell estimated from like compounds, by learned potentials and a fit to DFT's volumes"}, "values": {"filled_shells": {"Cs 5p": {"electrons_per_atom": 6.0, "centre_eV": -9.01, "lower_mark_eV": -9.2, "upper_mark_eV": -8.8}, "Po 6p": {"electrons_per_atom": 5.3, "centre_eV": -1.73, "lower_mark_eV": -3.5, "upper_mark_eV": -0.6}}, "shares_within_0.3_eV_of_the_valence_band_top_percent": {"Po 6p": 96, "the rest": 4}, "shares_within_0.3_eV_of_the_conduction_band_bottom_percent": {"Po 6p": 10, "the rest": 90}, "shares_of_the_highest_filled_state_percent": {"Po 6p": 97, "the rest": 3}, "shares_of_the_lowest_empty_state_percent": {"Po 6p": 5, "the rest": 95}}, "ground_state": {"method": "r²SCAN+rVV10", "program": "our DFT code", "energy_above_hull_meV_per_atom": 45, "magnetic_order": "none"}, "notes_on_the_results": {"notes": ["The highest energy at which Cs 5p holds most of the states is −8.76 eV, and the next band begins 4.80 eV above that.", "The rest of the states lies in shells that aren't named, such as most elements' outer s, or in no orbital, as between the atoms. At the conduction-band bottom it is so large that the named shells are a poor description. Most metals' empty p shells aren't projected on, so their neighbours' counts and shares take in part of that weight."]}, "run_times": {"this_property": ["Our DFT code, r²SCAN+rVV10 single point with density of states (7 atoms, 6×6×6 k-mesh, 13×13×13 k-mesh for the density of states): 32 s on 16 vCPUs (AMD EPYC)."]}}